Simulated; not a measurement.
{"formula": "MgSn2Te4", "space_group": "C2/m", "property": "Bader charges", "method": {"name": "r²SCAN+rVV10, with Bader's analysis of the density", "program": "our DFT code", "known_error": "In our tests on over 100 crystals, our DFT code's and VASP's mean charges of an element differed by 0.01 e in the median, and by about 0.3 e at most, in perchlorates, where our DFT code's match a calculation with all the electrons."}, "notes": ["Sites are numbered by element in the order of the structure's list, and are given only where an element's atoms differ by 0.05 e or more.", "A Bader charge is not an oxidation state: in a salt it's usually smaller, and in an alloy it also counts how the atoms share the space.", "Our own script averages the atoms' charges, and gives any maximum of the density on a bond between two like atoms of a non-metal or metalloid to those atoms.", "The values leave out spin–orbit coupling."], "caution": "The crystal's structure or ground state is in some doubt; see the notes after the results.", "values": {"mean_charges_e": {"Mg": 1.62, "Sn": 0.68, "Te": -0.75}, "charges_of_unlike_sites_e": {"Te1": -0.52, "Te2": -0.98}, "mean_basin_volumes_Å3": {"Mg": 6.9, "Sn": 25.4, "Te": 39.7}}, "structure": {"cell": {"a": 14.87, "b": 4.421, "c": 7.045, "beta": 110.71}, "sites": [["Mg", "2a", 0, 0, 0], ["Sn", "4i", 0.2813, 0, 0.3025], ["Te", "4i", 0.0857, 0, 0.4536], ["Te", "4i", 0.3677, 0, 0.998]], "relaxed_in": "r²SCAN+rVV10", "starting_structure": "a calculated one from the Alexandria database"}, "ground_state": {"method": "r²SCAN+rVV10", "program": "our DFT code", "energy_above_hull_meV_per_atom": 49, "magnetic_order": "none"}, "notes_on_the_results": {"notes": ["The remaining notes are on the crystal's structure and ground state.", "In r²SCAN+rVV10, a gap as narrow as this crystal's is often half the real one, or less."]}, "run_times": {"this_property": ["Our DFT code, r²SCAN+rVV10 single point with Bader charges (7 atoms, 200 k-points): 22 s on 4 vCPUs (AMD EPYC)."]}}